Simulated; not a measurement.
{"material": "amorphous SiO₂/largely crystalline HfO₂ with an oxide layer of 75% Ga and 25% Be", "family": "dipole layers between amorphous silica and largely crystalline hafnia", "design": {"dopant": "Be", "codopant": "Ga", "share": 75}, "added_cations_1e14_per_cm2": {"Be": 1.81, "Ga": 5.44}, "method": "Learned potentials made this structure. NEP89 quenched the two films, and PET-MAD relaxed them, and then, with every mass set to 25 u, melted the middle of the stack at 5000 K, held it at 3200 K for 4.5 ps, cooled it to 1400 K in 9 ps and then to 100 K, and relaxed it. r²SCAN at 500 eV (PAW, Γ point, dipole correction) then relaxed it for up to 12 steps, towards 0.12 eV/Å. Atoms tagged 0 stayed where the potentials put them, and those tagged 2 moved as one body. The undoped stacks' and crystalline oxides' values were calculated beforehand in the DFT code, with the same PAW files. A threshold shift is the vacuum step of a blank, which is the same stack with a layer of HfO₂, less this stack's.", "check_against_measurements": "This method missed its check: for six elements, differences between mean shifts were 0.32 V off, where 0.25 was allowed and predicting no change gives 0.44. That supports a large change's direction, and not its size. The other quantities are unchecked. No measured shift was compared for Be. No measured shift was compared for Ga.", "limits": "There is no silicon channel, gate metal or fixed charge, and the layer was put at the interface by hand. The potentials have no explicit long-range electrostatics. PET-MAD's energies favour large dipoles more than r²SCAN's do, so it probably exaggerates differences between layers. The slab's free faces can set its gap. The melt's height is fixed by an assumed volume for each oxide, which the added thickness mostly repeats.", "note": "This is one small glass. Its step scatters from glass to glass by 0.6 to 1.2 V, depending on the layer, so only the mean of many is a prediction. A state's shares are as the DFT code divides it among the atoms, and another division would give other shares.", "zero_of_the_shifts": "The blank only adds HfO₂ to HfO₂, which should shift nothing, yet its vacuum step lies 0.26 ± 0.05 V from that of the stack with no layer, for an unknown cause. So the zero of these shifts is unsure by about that much, and those from the blank were mostly more negative than the measured ones.", "threshold_shift_of_all_cells_V": {"mean": 0.163, "standard_error": 0.08, "cells": 128, "mean_from_the_stack_with_no_layer": 0.428}, "r2SCAN": {"vacuum_step_hafnia_less_silica_eV": -0.493, "slab_gap_eV": 3.359, "highest_filled_state_shares": {"O": 0.95, "Si": 0.0, "Hf": 0.05, "Be": 0.0, "Ga": 0.0}, "lowest_empty_state_shares": {"O": 0.55, "Si": 0.06, "Hf": 0.07, "Be": 0.01, "Ga": 0.32}, "threshold_shift_V": -1.365, "largest_force_left_eV_per_angstrom": 0.08, "dopants": {"Be": {"effective_coordination_number": 2.83, "oxygen_bond_angstrom": 1.568, "share_of_its_oxygens_on_Si": 1.0, "share_of_its_oxygens_on_Hf": 0.14}, "Ga": {"effective_coordination_number": 4.23, "oxygen_bond_angstrom": 1.898, "share_of_its_oxygens_on_Si": 0.27, "share_of_its_oxygens_on_Hf": 0.73}}, "Si_O_Si_bridges": 41, "oxygens_on_one_Si": 14, "O_O_bonds": 0}, "structure_from_the_learned_potentials": {"cell_angstrom": [10.5, 10.5, 29.0], "elements": "O O Si O Si O O O O O Si Si O O O O O O O Si O O Si O O O O O Si O O O O Si O Si O Si O O Si O O O Si O O O Si O Si Si Si Si Si O O O O O O O O O Si Si Si Si O Si O Si Hf O O O Hf Hf O O O O O O Hf Hf O O O O O O O O O O O O O O O Hf Hf O O Hf Hf O O Hf Hf O O O Hf O O Hf Hf Hf O Hf O O O O O Hf O O Hf Hf O Hf O O O O Hf Hf O O Hf Hf O O O Be O Ga O O O O O Ga O Ga Be O Ga Ga Ga", "tags": "0001001101111000001110110011010100000101011001001011111111001111100000001122122121212221211112212222221121111222212211221121211222112111121211121111111111111111111", "positions_angstrom": [[3.497, 2.172, 6.545], [4.709, 10.22, 8.872], [0.591, 2.062, 8.907], [7.481, 2.526, 9.808], [2.102, 1.363, 6.555], [1.678, 7.81, 5.447], [0.81, 2.084, 10.491], [4.866, 2.792, 19.233], [9.574, 1.588, 8.563], [8.93, 0.082, 10.435], [6.844, 4.01, 10.052], [8.212, 4.979, 12.662], [5.48, 3.839, 10.905], [1.025, 2.388, 5.89], [9.637, 4.157, 6.638], [4.038, 8.484, 6.099], [7.383, 0.137, 8.514], [5.687, 0.768, 6.705], [3.815, 4.592, 12.824], [4.095, 4.596, 11.238], [7.875, 4.728, 11.085], [10.448, 8.305, 9.18], [4.636, 1.004, 9.866], [5.014, 8.477, 10.761], [1.365, 6.654, 7.828], [8.922, 6.267, 8.259], [6.971, 9.227, 12.446], [2.372, 7.912, 10.092], [2.509, 8.99, 6.205], [7.37, 8.077, 15.316], [2.26, 10.498, 5.68], [5.721, 0.56, 11.002], [4.19, 7.248, 8.476], [8.236, 1.189, 9.382], [9.948, 6.637, 5.912], [6.011, 10.142, 7.846], [7.526, 5.428, 6.218], [3.958, 7.502, 10.052], [5.747, 3.474, 6.62], [4.615, 9.306, 15.553], [4.978, 2.168, 7.16], [8.942, 7.958, 17.547], [2.877, 3.785, 10.535], [4.911, 2.234, 8.803], [9.001, 5.64, 6.767], [4.406, 9.723, 12.9], [5.216, 6.1, 6.58], [1.629, 1.094, 8.104], [2.265, 2.393, 11.109], [0.963, 3.523, 8.267], [2.87, 1.764, 15.696], [5.58, 9.609, 11.782], [4.486, 10.438, 14.338], [2.701, 3.752, 13.63], [7.668, 3.725, 15.368], [4.168, 6.096, 10.765], [3.478, 3.006, 14.814], [1.52, 4.585, 14.277], [6.573, 4.87, 8.673], [2.074, 9.091, 7.758], [8.86, 7.888, 10.85], [3.248, 1.197, 10.648], [9.572, 8.227, 13.828], [5.571, 1.078, 14.446], [9.81, 9.242, 10.621], [6.244, 4.941, 7.066], [4.938, 7.596, 7.108], [1.471, 7.997, 8.753], [6.199, 8.6, 7.38], [1.042, 6.544, 6.229], [1.518, 5.007, 5.945], [0.704, 3.779, 6.665], [9.801, 8.957, 19.385], [4.73, 10.221, 19.912], [6.3, 6.445, 21.737], [9.8, 3.922, 21.548], [9.597, 3.84, 19.429], [8.05, 5.33, 22.03], [8.045, 9.209, 23.483], [7.989, 10.333, 16.094], [6.3, 3.92, 21.546], [8.005, 5.102, 19.941], [2.799, 6.444, 21.739], [9.685, 5.267, 18.016], [4.549, 5.33, 22.029], [1.048, 0.082, 22.015], [8.053, 6.77, 23.55], [8.125, 10.402, 19.688], [9.799, 1.201, 21.729], [2.885, 5.054, 17.756], [7.941, 7.766, 19.741], [7.224, 6.28, 13.137], [0.682, 7.57, 19.1], [4.547, 9.21, 23.487], [4.549, 6.769, 23.553], [1.075, 4.719, 19.701], [6.296, 9.173, 21.534], [4.548, 3.956, 23.499], [9.8, 6.447, 21.728], [4.547, 1.514, 23.544], [9.8, 9.176, 21.532], [6.3, 7.919, 23.12], [7.929, 6.338, 18.257], [6.224, 5.26, 18.048], [2.799, 9.17, 21.533], [0.475, 6.206, 14.131], [1.118, 0.885, 18.16], [2.54, 2.027, 19.02], [10.0, 10.21, 17.565], [1.048, 5.33, 22.028], [9.8, 7.918, 23.115], [1.05, 3.956, 23.5], [1.049, 1.513, 23.546], [0.282, 6.794, 16.022], [2.799, 7.919, 23.12], [2.798, 1.197, 21.728], [2.784, 10.293, 17.598], [4.331, 1.026, 18.468], [9.799, 2.663, 23.128], [6.299, 2.662, 23.126], [8.478, 2.6, 16.195], [1.102, 6.228, 17.799], [8.048, 3.956, 23.502], [7.966, 5.305, 15.831], [2.797, 3.92, 21.544], [4.522, 5.245, 19.931], [6.108, 3.504, 15.518], [4.547, 0.081, 22.014], [1.044, 6.769, 23.55], [6.299, 1.197, 21.732], [8.315, 1.275, 17.671], [3.038, 3.942, 19.466], [8.049, 1.514, 23.548], [9.398, 8.894, 15.904], [10.072, 2.167, 18.478], [8.034, 3.779, 13.722], [7.712, 2.788, 18.968], [1.048, 9.208, 23.486], [4.541, 6.32, 17.436], [8.049, 0.084, 22.014], [0.756, 10.369, 19.872], [4.265, 1.746, 16.567], [6.479, 9.225, 19.447], [2.799, 2.663, 23.124], [9.67, 5.633, 12.724], [0.983, 9.35, 15.24], [5.939, 7.967, 17.841], [9.231, 7.167, 9.371], [1.46, 1.903, 16.363], [6.364, 9.314, 16.356], [2.105, 2.549, 12.694], [2.956, 0.456, 14.685], [2.8, 7.474, 17.088], [5.028, 6.264, 15.604], [0.44, 9.549, 11.699], [6.71, 6.395, 15.006], [6.239, 0.177, 17.841], [0.849, 8.962, 13.384], [5.239, 2.321, 15.326], [1.742, 7.398, 13.317], [6.291, 3.955, 19.52], [8.127, 7.896, 12.691], [2.657, 9.08, 16.221]]}, "structure_after_r2SCAN": {"cell_angstrom": [10.5, 10.5, 29.0], "elements": "O O Si O Si O O O O O Si Si O O O O O O O Si O O Si O O O O O Si O O O O Si O Si O Si O O Si O O O Si O O O Si O Si Si Si Si Si O O O O O O O O O Si Si Si Si O Si O Si Hf O O O Hf Hf O O O O O O Hf Hf O O O O O O O O O O O O O O O Hf Hf O O Hf Hf O O Hf Hf O O O Hf O O Hf Hf Hf O Hf O O O O O Hf O O Hf Hf O Hf O O O O Hf Hf O O Hf Hf O O O Be O Ga O O O O O Ga O Ga Be O Ga Ga Ga", "tags": "0001001101111000001110110011010100000101011001001011111111001111100000001122122121212221211112212222221121111222212211221121211222112111121211121111111111111111111", "positions_angstrom": [[3.497, 2.172, 6.545], [4.709, 10.22, 8.872], [0.591, 2.062, 8.907], [7.455, 2.509, 9.792], [2.102, 1.363, 6.555], [1.678, 7.81, 5.447], [0.803, 2.084, 10.486], [4.707, 2.594, 19.176], [9.574, 1.588, 8.563], [8.919, 0.077, 10.432], [6.841, 3.999, 10.041], [8.193, 4.895, 12.639], [5.483, 3.847, 10.901], [1.025, 2.388, 5.89], [9.637, 4.157, 6.638], [4.038, 8.484, 6.099], [7.383, 0.137, 8.514], [5.687, 0.768, 6.705], [3.836, 4.527, 12.84], [4.093, 4.583, 11.25], [7.904, 4.691, 11.046], [10.448, 8.305, 9.18], [4.628, 1.001, 9.866], [5.062, 8.445, 10.708], [1.365, 6.654, 7.828], [8.922, 6.267, 8.259], [6.938, 9.206, 12.443], [2.377, 7.918, 10.088], [2.509, 8.99, 6.205], [7.229, 7.932, 15.214], [2.26, 10.498, 5.68], [5.691, 0.547, 11.017], [4.19, 7.248, 8.476], [8.236, 1.189, 9.382], [9.948, 6.637, 5.912], [6.011, 10.142, 7.846], [7.526, 5.428, 6.218], [3.957, 7.488, 10.053], [5.747, 3.474, 6.62], [4.465, 9.188, 15.48], [4.978, 2.168, 7.16], [8.766, 7.785, 17.491], [2.877, 3.782, 10.531], [4.911, 2.234, 8.803], [9.001, 5.64, 6.767], [4.326, 9.615, 12.832], [5.216, 6.1, 6.58], [1.629, 1.094, 8.104], [2.256, 2.395, 11.102], [0.963, 3.523, 8.267], [2.754, 1.628, 15.657], [5.55, 9.58, 11.767], [4.349, 10.332, 14.274], [2.697, 3.713, 13.64], [7.531, 3.597, 15.293], [4.133, 6.09, 10.786], [3.409, 2.89, 14.813], [1.552, 4.585, 14.294], [6.573, 4.87, 8.673], [2.074, 9.091, 7.758], [8.821, 7.872, 10.832], [3.233, 1.196, 10.634], [9.508, 8.123, 13.786], [5.425, 0.979, 14.36], [9.778, 9.223, 10.625], [6.244, 4.941, 7.066], [4.938, 7.596, 7.108], [1.471, 7.997, 8.753], [6.199, 8.6, 7.38], [1.042, 6.544, 6.229], [1.518, 5.007, 5.945], [0.704, 3.779, 6.665], [9.637, 8.771, 19.333], [4.573, 10.014, 19.845], [6.139, 6.217, 21.676], [9.639, 3.694, 21.486], [9.443, 3.657, 19.372], [7.889, 5.102, 21.968], [7.885, 8.981, 23.422], [7.833, 10.171, 16.052], [6.139, 3.693, 21.484], [7.838, 4.899, 19.866], [2.639, 6.216, 21.677], [9.535, 5.086, 17.955], [4.388, 5.103, 21.968], [0.887, -0.146, 21.954], [7.892, 6.542, 23.488], [7.961, 10.201, 19.615], [9.638, 0.974, 21.668], [2.734, 4.862, 17.7], [7.776, 7.559, 19.678], [7.184, 6.18, 13.083], [0.513, 7.383, 19.043], [4.386, 8.982, 23.426], [4.389, 6.541, 23.491], [0.913, 4.539, 19.641], [6.136, 8.945, 21.472], [4.387, 3.728, 23.437], [9.639, 6.219, 21.666], [4.387, 1.286, 23.482], [9.639, 8.948, 21.47], [6.14, 7.692, 23.058], [7.773, 6.141, 18.181], [6.063, 5.069, 17.964], [2.639, 8.943, 21.472], [0.449, 6.16, 14.113], [0.963, 0.709, 18.106], [2.38, 1.83, 18.98], [9.852, 10.031, 17.5], [0.888, 5.102, 21.967], [9.639, 7.69, 23.053], [0.889, 3.728, 23.439], [0.888, 1.286, 23.485], [0.137, 6.669, 15.995], [2.639, 7.691, 23.059], [2.638, 0.969, 21.666], [2.639, 10.129, 17.526], [4.182, 0.832, 18.416], [9.639, 2.435, 23.066], [6.138, 2.435, 23.064], [8.292, 2.458, 16.145], [0.95, 6.033, 17.77], [7.887, 3.728, 23.44], [7.817, 5.171, 15.789], [2.637, 3.692, 21.483], [4.383, 5.026, 19.864], [5.962, 3.413, 15.365], [4.387, -0.147, 21.952], [0.884, 6.541, 23.488], [6.138, 0.969, 21.67], [8.156, 1.11, 17.617], [2.88, 3.74, 19.411], [7.888, 1.286, 23.486], [9.266, 8.74, 15.883], [9.91, 1.986, 18.418], [7.962, 3.672, 13.66], [7.539, 2.605, 18.896], [0.887, 8.981, 23.424], [4.388, 6.125, 17.36], [7.888, -0.144, 21.953], [0.594, 10.177, 19.799], [4.153, 1.58, 16.522], [6.323, 9.02, 19.391], [2.638, 2.435, 23.062], [9.663, 5.509, 12.735], [0.862, 9.245, 15.245], [5.781, 7.783, 17.754], [9.217, 7.175, 9.372], [1.349, 1.789, 16.328], [6.217, 9.146, 16.29], [2.069, 2.552, 12.679], [2.818, 0.363, 14.588], [2.657, 7.3, 17.051], [4.873, 6.131, 15.523], [0.394, 9.522, 11.713], [6.564, 6.245, 14.943], [6.071, -0.021, 17.783], [0.774, 8.92, 13.389], [5.077, 2.227, 15.234], [1.707, 7.378, 13.32], [6.119, 3.778, 19.457], [8.033, 7.832, 12.7], [2.531, 8.896, 16.176]]}, "run_times": ["melt and quench of 2 cells with the learned potential PET-MAD, 64 runs (163 atoms): 2,956 to 6,486 s each on 4 vCPUs (AMD EPYC).", "r²SCAN relaxation, 128 runs (163 atoms): 114 to 1,093 s each on 16 vCPUs (AMD EPYC, Intel Xeon).", "HSE06 single point, 4 runs (163 atoms): 380 to 1,127 s each on 16 vCPUs (AMD EPYC, Intel Xeon)."]}